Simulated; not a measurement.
{"formula": "VCo2Ir", "space_group": "P4/mmm", "property": "relaxed structure and formation energy", "method": {"name": "r²SCAN", "program": "dft", "known_error": "On magnetic metals in our tests, it missed measured formation enthalpies by 0.08 eV per atom and volumes by 2% on average. Its competing phases and elements may have used any of our builds. Put on one zero, their energies agreed within 0.13 meV per atom in nine of ten, but about one magnetic run in fifty ended in another state."}, "notes": ["A learned potential took the relaxation's first steps, and DFT finished it. No distortion of lower symmetry was looked for, except any that an order of spins or orbitals brings, so the crystal may be unstable against one.", "The values with spin–orbit coupling rest on a further run, with no atom moved and the spins started along c. All the others leave it out.", "The hull is built from a list of measured and predicted phases of these elements, in the same method. Most of those were relaxed by a learned potential and then loosely by DFT, which in a few left the potential's cell as it was.", "In our tests the cohesive energies of 22 transition metals missed by 0.4 eV per atom on average, and a compound carries its elements' errors in proportion.", "The states at the Fermi level are averaged over about 0.1 eV.", "The formation energy is relative to bcc V, ferromagnetic fcc Co (lower in r²SCAN than its usual form) and fcc Ir.", "Our list of phases has no other structure of this formula, so none was compared.", "r²SCAN puts the magnetic metals Cr, Fe and Co too low in energy beside many of their compounds, so one that has been made can seem unstable, most of all where that element is among its competing phases. In our tests, the formation energies of CoSb, Co₂P, Zr₂Co, HfCo₂, FeGe, FeSi and Cr₃Si lay about 0.1 to 0.2 eV per atom above measured ones, but those of Pt's alloys with Cr or Fe (CrPt₃, FePt, FePt₃ and Fe₃Pt) lay about as far below.", "r²SCAN can give a metal moments that are too large, or that the real one lacks, and can choose the wrong order."], "values": {"formation_energy_eV_per_atom": -0.224, "energy_above_hull_meV_per_atom": 79, "cohesive_energy_eV_per_atom": 5.54, "band_gap_eV": 0.0, "states_at_fermi_level_per_eV_per_atom": 0.64, "unenhanced_sommerfeld_coefficient_mJ_per_K2_per_mol_of_atoms": 1.51, "density_g_per_cm3": 12.45, "volume_Å3_per_atom": 12.03, "magnetic_order": "ferrimagnetic", "kind_of_order_is_decided_in_this_method": true, "net_moment_μB_per_formula_unit": 1.72, "formation_energy_with_spin_orbit_eV_per_atom": -0.225, "band_gap_with_spin_orbit_eV": 0.0, "states_at_fermi_level_with_spin_orbit_per_eV_per_atom": 0.65, "dimensions_of_bonding": 3, "is_polar": false, "nearest_neighbours_Å": {"Co–Co": 2.56, "V–Ir": 2.56}, "neighbours": {"V": "4 Ir at 2.56 Å and 8 Co at 2.58 Å [cuboctahedron]", "Co": "4 Co at 2.56 Å, 4 V at 2.58 Å and 4 Ir at 2.58 Å [cuboctahedron]", "Ir": "4 V at 2.56 Å and 8 Co at 2.58 Å [cuboctahedron]"}, "shortest_distances_of_other_pairs_Å": {"V–V": 3.62, "Ir–Ir": 3.62}, "lowest_mixture_of_other_formulas": [{"formula": "VIr", "space_group": "Cmmm", "share_of_atoms": 0.5, "formation_energy_eV_per_atom": -0.605, "structure_is_from": "the Materials Project"}, {"formula": "Co", "share_of_atoms": 0.5}], "energy_above_that_mixture_meV_per_atom": 79}, "structure": {"cell": {"a": 3.624, "c": 3.666}, "sites": [["V", "1a", 0, 0, 0], ["Co", "2e", 0, 0.5, 0.5], ["Ir", "1c", 0.5, 0.5, 0]], "relaxed_in": "r²SCAN", "before_relaxation": {"source": "a calculated one from the Alexandria database", "space_group": "P4/mmm", "cell": {"a": 3.628, "c": 3.657}, "sites": [["V", "1a", 0, 0, 0], ["Co", "2e", 0, 0.5, 0.5], ["Ir", "1c", 0.5, 0.5, 0]]}}, "run_times": {"relaxation_and_ground_state": ["The learned potential PET-OMat, first guess at the structure, which DFT may not use (4 atoms): 8 s on 4 vCPUs (AMD EPYC).", "r²SCAN single point (4 atoms, 200 k-points, spin-polarised): 13 s on 4 vCPUs (AMD EPYC).", "r²SCAN relaxation (4 atoms, 700 k-points, spin-polarised, 7 steps): 21 s on 4 vCPUs (AMD EPYC).", "r²SCAN relaxation, 2 runs (spin-polarised, 7 steps): 13 s (8 atoms, 384 k-points) and 25 s (4 atoms, 4,312 k-points) on 16 vCPUs (AMD EPYC).", "r²SCAN single point, 12 runs: from 8 s (4 atoms, 896 k-points, light settings) to 41 s (8 atoms, 968 k-points, spin-polarised) on 4 vCPUs (AMD EPYC), summing to 3.7 min.", "r²SCAN single point (8 atoms, 8×8×8 k-mesh, spin-polarised, light settings): 11 s on 16 vCPUs (AMD EPYC).", "r²SCAN single point with band energies (4 atoms, 4,312 k-points, bands at 382 k-points, spin-polarised): 14 s on 16 vCPUs (AMD EPYC).", "r²SCAN single point with density of states (4 atoms, 2,662 k-points, spin-polarised): 21 s on 4 vCPUs (AMD EPYC).", "r²SCAN+SOC single point with density of states (4 atoms, 2,662 k-points): 21 s on 16 vCPUs (AMD EPYC).", "Together these used 41 vCPU-minutes."]}}